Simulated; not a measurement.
{"formula": "Ta2Nb5Al", "space_group": "I4/mmm", "property": "optical response and colour of a metal", "method": {"name": "r²SCAN", "program": "dft", "known_error": "In our tests on 21 metals, its reflectance near 633 nm missed the measured one by 4 percentage points in the median, but by 19 to 28 in copper, TiN and AuAl₂, and in an earlier test by 38 in VN."}, "notes": ["The spectrum is that of independent particles, without local fields or spin–orbit coupling. The free electrons' damping isn't calculated, but taken as 0.1 eV. The transitions between bands are smeared by 0.1 eV, and their lifetimes, which would smooth peaks and dips, are left out.", "A reflectance is a flat surface's at normal incidence, and the colour is that of its mirror reflection in daylight. They and ε are means over polarisations. The film is free-standing and has that mean ε, and the sunlight is AM1.5G. The sphere is far smaller than the wavelength, and a value for a range is a mean over photon energy.", "The lowest plasmon is taken as the first energy at which ε₁ rises through zero with an ε₂ under 2, or under 5 if that zero is sharp. The strongest peak of energy loss can lie far higher. Over 8 eV ε₁ often grazes zero, so the plasmon can be many eV wide, and another zero could have counted. Its energy hasn't been tested against measurement."], "structure": {"cell": {"a": 4.662, "c": 13.136}, "sites": [["Ta", "4e", 0, 0, 0.2502], ["Nb", "2a", 0, 0, 0], ["Nb", "8g", 0, 0.5, 0.126], ["Al", "2b", 0, 0, 0.5]], "relaxed_in": "r²SCAN", "starting_structure": "a calculated one from the Alexandria database"}, "values": {"unscreened_plasma_energy_of_free_electrons_eV": 4.64, "least_unscreened_plasma_energy_over_polarisations_eV": 3.93, "polarisation_of_plasmon_and_onset": "across c", "lowest_plasmon_eV": 20.74, "interband_onset_eV": null, "reflectance_percent": {"450 nm": 49, "550 nm": 61, "633 nm": 69, "650 nm": 70}, "permittivity_at_633_nm": {"ε1": -14, "ε2": 21}, "interband_ε2": {"0.5 eV": 100, "0.75 eV": 72, "1 eV": 60, "1.25 eV": 49, "1.5 eV": 38, "2 eV": 19, "3 eV": 15, "5 eV": 16}, "plasmonic_quality_−ε1/ε2_at_633_nm": 0.67, "colour_CIELAB": {"L*": 83, "a*": 3, "b*": 12, "C*": 12}, "sunlight_absorbed_by_an_opaque_piece_percent": 33, "daylight_through_a_10_nm_film_percent": 25, "width_of_hyperbolic_range_eV": 0.0, "absorption_of_a_small_sphere_in_water_um2_per_um3": {"400 to 700 nm": 15, "700 to 1350 nm": 3.1}, "mean_interband_ε2_from_800_to_2500_nm": 61}, "ground_state": {"method": "r²SCAN", "program": "dft", "energy_above_hull_meV_per_atom": 79, "magnetic_order": "none"}, "notes_on_the_results": {"notes": ["The free electrons' plasma energy is 4.64 eV (5.0 across c and 3.9 along c). The plasmon is given for light polarised across c, where the crystal conducts best. That polarisation's ε₁ first rises through zero at 2.62 eV, but with an ε₂ of 14 that is too damped to count as a plasmon. The lowest zero that is sharp, or has little loss, is the plasmon at 20.74 eV.", "For light polarised across c, the ε₂ of the transitions between bands is already over 1 at 0.3 eV, the lowest energy that is looked at, so no onset is given. A clear window, in which it stays under 1 just above the plasmon, is looked for only where the plasmon lies under 5 eV.", "At 633 nm, depending on the polarisation, it reflects 67% across c and 75% along c, a contrast of 8 points.", "The absorption of a small sphere of it in water has no strong, clear peak between 0.5 and 5 eV, but rises to 34 μm² per μm³ by 5 eV. The sphere's plasmon needs ε₁ near −3.5 and a small ε₂.", "From 3.70 eV to 4.20 eV, ε₁ is negative for one polarisation and positive for another, and that is the widest of several such stretches. But to count as hyperbolic it has to be larger in size than ε₂ in both, and no such range is 0.05 eV wide. Within that stretch it comes nearest at 3.78 eV, where ε is 1.2 + 16i across c and −1.3 + 17i along c."]}, "run_times": {"this_property": ["r²SCAN single point with independent-particle optics (8 atoms, 400 k-points, 200-point k-mesh for the optics, 127 bands, k·p interpolation between the k-points): 73 s on 4 vCPUs (Intel Xeon)."]}}